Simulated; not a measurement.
{"formula": "ErPdPb", "space_group": "P-62m", "property": "Bader charges", "method": {"name": "r²SCAN, with Bader's analysis of the density", "program": "our DFT code", "known_error": "In our tests on ten compounds of lanthanides with 4f in the core, our DFT code's charge on the lanthanide was 0.03 to 0.08 e higher than VASP's, and no other element's differed by more."}, "notes": ["Sites are numbered by element in the order of the structure's list, and are given only where an element's atoms differ by 0.05 e or more.", "A Bader charge is not an oxidation state: in a salt it's usually smaller, and in an alloy it also counts how the atoms share the space.", "Our own script averages the atoms' charges, and gives any maximum of the density on a bond between two like atoms of a non-metal or metalloid to those atoms.", "Electrons between the atoms, as in an electride, count as an atom's unless the density has a maximum there.", "The values leave out spin–orbit coupling.", "The remaining notes are on the crystal's structure and ground state.", "Er is calculated as trivalent, with its 4f electrons held in the core, so their moment and levels are left out. Its PAW file is pslibrary's, regenerated with an added f projector that was set by agreement with VASP.", "The ground state's values with spin–orbit coupling are our DFT code's without it, plus the changes that VASP finds in r²SCAN, since our DFT code can't add it with our PAW files that hold 4f electrons in the core."], "caution": "The crystal's structure or ground state is in some doubt; see the notes after the results.", "values": {"mean_charges_e": {"Er": 1.6, "Pd": -1.17, "Pb": -0.44}, "charges_of_unlike_sites_e": {"Pd1": -0.84, "Pd2": -1.33}, "mean_basin_volumes_Å3": {"Er": 16.6, "Pd": 23.4, "Pb": 26.3}}, "structure": {"cell": {"a": 7.774, "c": 3.796}, "sites": [["Er", "3f", 0.3972, 0, 0], ["Pd", "1a", 0, 0, 0], ["Pd", "2d", "1/3", "2/3", 0.5], ["Pb", "3g", 0.73, 0, 0.5]], "relaxed_in": "r²SCAN", "starting_structure": "a calculated one from the Materials Project"}, "ground_state": {"method": "r²SCAN", "program": "our DFT code", "energy_above_hull_meV_per_atom": 0, "magnetic_order_without_4f_moments": "none"}, "notes_on_the_results": {"notes": ["The remaining notes are on the crystal's structure and ground state.", "Learned potentials relaxed some other structures of this formula and put them higher, and DFT didn't calculate them, so one may still be lower."]}, "run_times": {"this_property": ["Our DFT code, r²SCAN single point with Bader charges (9 atoms, 637 k-points): 47 s on 4 vCPUs (AMD EPYC)."]}}